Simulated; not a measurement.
{"formula": "Tl2Te3O7", "space_group": "P-1", "property": "refractive index and optical absorption", "method": {"name": "r²SCAN by independent particles, moved to HSE06's gap, without excitons, local fields, phonons or spin–orbit coupling", "program": "dft", "known_error": "In our tests on 54 crystals with direct gaps over 1.2 eV, it missed the refractive index measured below the gap by 3% on average, while Abbe numbers were about a quarter too high, and absorption near the edge was often only half the measured."}, "notes": ["If p, d or f levels of Tl and Te form a band edge, spin–orbit coupling mixes them, which can brighten a weak or forbidden transition, though not one that parity forbids, and can shrink the spread between polarisations.", "The onsets share the error of HSE06's gap. In our tests on 150 semiconductors to which it gave 1 to 4 eV, HSE06 missed the measured gap by 0.3 eV on average, and was up to about 1 eV too narrow in ionic ones.", "Coordinates of k are in the reciprocal axes of the conventional cell.", "The remaining notes are on the crystal's structure and ground state.", "The gap in r²SCAN is typically 20 to 30% too narrow, by our tests."], "caution": "Some of these results are doubtful; see the notes after them.", "structure": {"cell": {"a": 6.881, "b": 7.507, "c": 10.036, "alpha": 92.34, "beta": 108.75, "gamma": 113.09}, "sites": [["Tl", "2i", 0.1132, 0.3522, 0.1719], ["Tl", "2i", 0.2964, 0.5448, 0.5661], ["Te", "2i", 0.1309, 0.8529, 0.232], ["Te", "2i", 0.264, 0.0134, 0.6638], ["Te", "2i", 0.4882, 0.7104, 0.9843], ["O", "2i", 0.0517, 0.9691, 0.3669], ["O", "2i", 0.1081, 0.7431, 0.6294], ["O", "2i", 0.1544, 0.647, 0.32], ["O", "2i", 0.2354, 0.6543, 0.032], ["O", "2i", 0.3242, 0.0334, 0.8673], ["O", "2i", 0.349, 0.4009, 0.8782], ["O", "2i", 0.4428, 0.0379, 0.3097]], "relaxed_in": "r²SCAN", "starting_structure": "a calculated one from the Materials Project"}, "values": {"refractive_index_at_long_wavelengths": 2.17, "electronic_permittivity": 4.7, "refractive_index_at_589_nm": 2.26, "refractive_index_at_589_nm_by_polarisation": {"at 33° from c": 2.14, "at 65° from b": 2.27, "at 24° from a": 2.36}, "birefringence_at_long_wavelengths": 0.194, "birefringence_at_589_nm": 0.226, "abbe_number": 17, "onset_of_direct_absorption_at_1_per_μm_eV": 3.81, "onset_above_band_gap_eV": 0.15, "onset_of_direct_absorption_at_10_per_μm_eV": 4.13, "direct_absorption_at_589_nm_per_μm": 0, "efficiency_of_an_ideal_solar_cell_0.5_μm_thick_by_direct_absorption_percent": 0.3}, "ground_state": {"method": "r²SCAN", "program": "dft", "energy_above_hull_meV_per_atom": 0, "magnetic_order": "none"}, "notes_on_the_results": {"notes": ["Every transition is moved up by 0.60 eV, which makes the least direct gap 3.77 eV, as in HSE06. The band gap in HSE06 is 3.66 eV, and without phonons nothing is absorbed between the two.", "The transition across r²SCAN's least direct gap, at the zone-boundary point k = (0.5, 0, 0), is weak: its Kane energy 2|p|²/m is 0.31 eV, as a mean over polarisations. The first transition at that point whose mean Kane energy is 1 eV or more lies 0.72 eV higher.", "Some polarisation reaches 1 per μm at 3.78 eV, and at 3.98 eV all of them do, a spread of 0.20 eV. The first polarisation lies at 6° from c and the last at 46° from b, 83° apart.", "Up to 11 eV, the mean ε₂, smoothed, has a peak of 6.5 at 5.4 eV.", "Spin–orbit coupling, which is left out, narrows the least direct gap by 0.09 eV, and may move the onsets by as much."]}, "run_times": {"this_property": ["HSE06 single point with band energies (24 atoms, 12 k-points, bands at 7 k-points): 68 s on 16 vCPUs (AMD EPYC).", "r²SCAN single point with independent-particle optics, 2 runs (24 atoms, 48 k-points): 21 s (1 k-point for the optics, 42 empty bands) and 7.9 min (87 empty bands) on 16 vCPUs (AMD EPYC).", "Together these used 2.5 vCPU-hours."]}}